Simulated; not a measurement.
{"formula": "Ca4OCl6", "space_group": "P6_3mc", "property": "Seebeck coefficient against doping and temperature", "of": {"carriers": "electrons"}, "method": {"name": "Boltzmann equation at a constant relaxation time, on r²SCAN's bands with spin–orbit coupling", "program": "The DFT code and BoltzTraP2 26.3.1", "known_error": "In our only tests with gaps over 1 eV in r²SCAN, on three oxides and TiCoSb, whose gaps reach 2.2 eV, it fell short of all 14 measured coefficients, typically by a third."}, "notes": ["BoltzTraP2 interpolated the bands from 27 k-points that symmetry leaves distinct, and misses further points near the edges by about 8 meV.", "Each mass is that of one parabolic band with as many electrons and the same conductivity or Seebeck coefficient.", "The values without an axis are for grains of all orientations side by side.", "While one sign of carrier conducts, the coefficient depends on how the relaxation time changes with energy, and not on its length. The second set of values has scattering in proportion to the density of states, which in doped crystals missed measurements by more, nearly always falling short, and sometimes had the wrong sign.", "Doping only moves the Fermi level in the static crystal's bands, which is crude at 10²¹ per cm³. Phonon drag and polarons are left out, and whether the crystal can be so doped or so heated isn't calculated.", "The remaining notes are on the crystal's structure and ground state.", "The gap of a halide in r²SCAN is typically 25 to 35% too narrow, by our tests."], "caution": "Some of these results are doubtful; see the notes after them.", "structure": {"cell": {"a": 9.055, "c": 6.849}, "sites": [["Ca", "2b", "1/3", "2/3", 0], ["Ca", "6c", 0.1985, 0.8015, 0.4267], ["O", "2b", "1/3", "2/3", 0.3209], ["Cl", "6c", 0.1372, 0.8628, 0.0425], ["Cl", "6c", 0.4635, 0.5365, 0.7178]], "relaxed_in": "r²SCAN", "starting_structure": "a calculated one from the Materials Project"}, "values": {"net_doping_per_cm3": [1e+18, 1e+19, 1e+20, 1e+21], "seebeck_coefficient_microvolt_per_K": {"300 K": [-698, -499, -302, -116], "600 K": [-766, -567, -369, -174], "900 K": [-802, -603, -405, -208]}, "seebeck_coefficient_with_scattering_by_density_of_states_microvolt_per_K": {"300 K": [-624, -427, -239, -86], "600 K": [-724, -526, -329, -140], "900 K": [-769, -571, -373, -178]}, "seebeck_coefficient_by_axis_microvolt_per_K": {"a": {"300 K": [-686, -488, -290, -96], "600 K": [-739, -541, -342, -142], "900 K": [-771, -573, -374, -174]}, "c": {"300 K": [-728, -530, -336, -158], "600 K": [-809, -611, -413, -217], "900 K": [-838, -639, -441, -242]}}, "conductivity_over_relaxation_time_1e18_per_ohm_m_s": {"300 K": [0.013, 0.13, 1.3, 11], "600 K": [0.0089, 0.089, 0.87, 7.7], "900 K": [0.0065, 0.065, 0.64, 5.8]}, "conductivity_over_relaxation_time_by_axis_1e18_per_ohm_m_s": {"a": {"300 K": [0.014, 0.14, 1.4, 11], "600 K": [0.0083, 0.083, 0.81, 6.7], "900 K": [0.0053, 0.053, 0.52, 4.5]}, "c": {"300 K": [0.011, 0.11, 1.1, 10], "600 K": [0.01, 0.1, 1.0, 9.9], "900 K": [0.0089, 0.089, 0.88, 8.6]}}, "fermi_level_above_the_conduction_band_bottom_eV": {"300 K": [-0.15, -0.09, -0.02, 0.05], "600 K": [-0.36, -0.24, -0.12, 0.02], "900 K": [-0.59, -0.41, -0.23, -0.04]}, "conductivity_mass_in_electron_masses": {"300 K": [2.1, 2.1, 2.2, 2.7], "600 K": [3.2, 3.2, 3.2, 3.6], "900 K": [4.3, 4.3, 4.4, 4.8]}, "seebeck_mass_in_electron_masses": {"300 K": [4.9, 4.9, 4.8, 4.3], "600 K": [4.1, 4.1, 4.1, 3.8], "900 K": [3.6, 3.6, 3.6, 3.4]}, "highest_power_factor_over_relaxation_time_1e10_W_per_m_K2_s": {"300 K": 17, "600 K": 24, "900 K": 25}, "doping_at_that_power_factor_per_cm3": {"300 K": 4e+20, "600 K": 9e+20, "900 K": 1e+21}, "seebeck_coefficient_at_that_power_factor_microvolt_per_K": {"300 K": -178, "600 K": -187, "900 K": -208}, "gap_of_these_bands_eV": 6.11}, "ground_state": {"method": "r²SCAN", "program": "dft", "energy_above_hull_meV_per_atom": 0, "magnetic_order": "none"}, "notes_on_the_results": {"notes": ["The bands have a gap of 6.11 eV, against a gap of 6.11 eV without spin–orbit coupling.", "Within 0.3 eV of their bottom, the conduction bands have minima at Γ (one valley), at a point near k = (0.5, 0, 0.12) (3 valleys, 0.01 eV higher), at K (2 valleys, 0.03 eV higher), at K (2 valleys, 0.15 eV higher) and further off at other points. Here k is in the reciprocal axes of the conventional cell. Valleys with a barrier of under 15 meV between them count as one.", "The highest power factor is sought among the dopings of 10¹⁷ to 10²¹ per cm³ that give the coefficient the carriers' own sign, and leave the Fermi level within 0.5 eV of the gap. At 900 K it is still rising at one of those limits."]}, "run_times": {"this_property": ["r²SCAN+SOC single point with band energies, 3 runs (22 atoms, 36 k-points): from 33 s (bands at 3 k-points) to 81 s (bands at 32 k-points) on 16 vCPUs, summing to 3.0 min.", "BoltzTraP2, band interpolation and Boltzmann transport (22 atoms, 76 bands, 27 irreducible k-points): 9 s on 4 vCPUs (Intel Xeon).", "BoltzTraP2, band interpolation and search for valleys (22 atoms, 76 bands, 27 irreducible k-points): 3 s on 4 vCPUs (Intel Xeon).", "Together these used 49 vCPU-minutes."]}}